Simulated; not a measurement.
{"formula": "BaCoNb2O8", "space_group": "P-1", "property": "band gap", "method": {"name": "HSE06, without phonons or spin–orbit coupling", "program": "dft", "known_error": "In our tests on 44 magnetic insulators of 3d metals, HSE06 missed the measured gap, mostly an edge of absorption, by 0.7 eV on average, and was usually too wide."}, "notes": ["Whether the gap is direct is judged in the zone of the magnetic cell, which is twice as large as the crystal's primitive cell and folds its bands.", "Excitations within a partly filled d shell can absorb light far below this gap.", "The remaining notes are on the crystal's structure and ground state.", "r²SCAN+U can choose the wrong magnetic order, or give one to a crystal that really has none."], "caution": "The crystal's structure or ground state is in some doubt; see the notes after the results.", "values": {"band_gap_eV": 3.01, "gap_type": "direct", "least_direct_gap_eV": 3.01, "sizes_of_the_largest_moments_within_atomic_spheres_μB": {"Co": 0.93}}, "structure": {"cell": {"a": 4.931, "b": 5.415, "c": 7.437, "alpha": 81.2, "beta": 84.14, "gamma": 63.69}, "sites": [["Ba", "1a", 0, 0, 0], ["Co", "1b", 0, 0, 0.5], ["Nb", "2i", 0.2728, 0.4334, 0.6568], ["O", "2i", 0.0208, 0.2562, 0.6357], ["O", "2i", 0.0503, 0.208, 0.2929], ["O", "2i", 0.4089, 0.7445, 0.5296], ["O", "2i", 0.4096, 0.2982, 0.8791]], "relaxed_in": "r²SCAN+U (U = 2.3 eV on Co)", "starting_structure": "a calculated one from the Alexandria database"}, "ground_state": {"method": "r²SCAN+U", "program": "dft", "energy_above_hull_meV_per_atom": 147, "band_gap_eV": 1.84, "magnetic_order": "antiferromagnetic", "kind_of_order_is_decided_in_this_method": false}, "notes_on_the_results": {"notes": ["The remaining notes are on the crystal's structure and ground state.", "The magnetic order is undecided, since the lowest states are too close to rank with confidence.", "The gap depends on the order: in r²SCAN+U and on the same k-points, another state, with a net moment of 1.0 μB per formula unit, has a gap that is 0.12 eV narrower."]}, "run_times": {"this_property": ["HSE06 single point with band energies (24 atoms, 36 k-points, bands at 7 k-points, spin-polarised): 2.9 min on 16 vCPUs (AMD EPYC)."]}}